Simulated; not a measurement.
{"formula": "PtGeSe", "space_group": "Pca2_1", "property": "electric field gradients and quadrupole couplings", "method": {"name": "r²SCAN", "program": "dft", "known_error": "In our tests on 74 crystals, 83 quadrupole couplings of various elements lay typically 10% from the measured ones, and within 25% four times in five, though small ones can be far off."}, "notes": ["The gradients are for atoms at rest. Vzz is the tensor's principal value of largest size. A coupling is the size of eQVzz/h, for the isotope's tabulated quadrupole moment Q (Stone, IAEA, INDC(NDS)-0833, 2021).", "Spin–orbit coupling is left out, which can move the gradients at and beside Pt. In our tests it moved some heavy elements' by next to nothing, and Bi's in Bi₂Se₃ by over half."], "structure": {"cell": {"a": 6.054, "b": 6.111, "c": 6.025}, "sites": [["Pt", "4a", -0.0095, 0.2605, 0], ["Ge", "4a", 0.1177, 0.6253, 0.1212], ["Se", "4a", 0.1166, 0.1368, 0.3886]], "relaxed_in": "r²SCAN", "starting_structure": "a measured one from the Crystallography Open Database"}, "values": {"sites": {"Pt": {"Vzz_1e21_V_per_m2": null}, "Ge": {"Vzz_1e21_V_per_m2": 13.2, "asymmetry": 0.05, "Vzz_axis": "towards a neighbouring Se", "isotope": "73Ge", "quadrupole_coupling_size_MHz": 62.8, "highest_NQR_line_MHz": 10.5}, "Se": {"Vzz_1e21_V_per_m2": 0.71, "asymmetry": 0.71}}}, "ground_state": {"method": "r²SCAN", "program": "dft", "energy_above_hull_meV_per_atom": 0, "magnetic_order": "none"}, "notes_on_the_results": {"notes": ["In 10²¹ V/m², Vzz comes out as +4.33 (asymmetry 0.77) at Pt. That isn't given as a value, since it's what is left of large parts that cancel, on which our codes have disagreed.", "Among the atoms of Ge, Vzz lies along 4 different directions.", "By Löwdin's projections, Ge's p orbital along the axis of Vzz holds 0.68 electrons, and the two across it 0.93 each on average. These counts move charge from anions to cations, so they compare only between sites with like neighbours, and to about 0.03 electron. In our tests such counts followed large changes of a gradient, but not always those of about 10%.", "The remaining notes are on the crystal's structure and ground state.", "At its size, the gap in r²SCAN is typically 20 to 40% too narrow, by our tests, and can be under half the real one."]}, "run_times": {"this_property": ["r²SCAN single point with electric field gradients (12 atoms, 200 k-points): 27 s on 4 vCPUs (AMD EPYC).", "r²SCAN single point (12 atoms, 200 k-points): 46 s on 4 vCPUs (AMD EPYC).", "Together these used 4.9 vCPU-minutes."]}}